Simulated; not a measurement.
{"formula": "Ir2FeGa", "space_group": "I4/mmm", "property": "Bader charges", "method": {"name": "r²SCAN, with Bader's analysis of the density", "program": "our DFT code", "known_error": "In our tests on over 100 crystals, our DFT code's and VASP's mean charges of an element differed by 0.01 e in the median, and by about 0.3 e at most, in perchlorates, where our DFT code's match a calculation with all the electrons."}, "notes": ["A Bader charge is not an oxidation state: in a salt it's usually smaller, and in an alloy it also counts how the atoms share the space.", "Our own script averages the atoms' charges, and gives any maximum of the density on a bond between two like atoms of a non-metal or metalloid to those atoms.", "Electrons between the atoms, as in an electride, count as an atom's unless the density has a maximum there.", "The values leave out spin–orbit coupling.", "The remaining notes are on the crystal's structure and ground state.", "r²SCAN can give a metal moments that are too large, or that the real one lacks, and can choose the wrong order."], "structure": {"cell": {"a": 4.204, "c": 6.205}, "sites": [["Ir", "4d", 0, 0.5, 0.25], ["Fe", "2a", 0, 0, 0], ["Ga", "2b", 0, 0, 0.5]], "relaxed_in": "r²SCAN", "starting_structure": "a calculated one from the Open Quantum Materials Database"}, "values": {"mean_charges_e": {"Ir": -0.85, "Fe": 0.88, "Ga": 0.82}, "mean_basin_volumes_Å3": {"Ir": 17.9, "Fe": 9.2, "Ga": 9.9}}, "ground_state": {"method": "r²SCAN", "program": "our DFT code", "energy_above_hull_meV_per_atom": 0, "magnetic_order": "ferromagnetic"}, "run_times": {"this_property": ["Our DFT code, r²SCAN single point with Bader charges (4 atoms, 16×16×16 k-mesh, spin-polarised): 2.4 min on 4 vCPUs (Intel Xeon)."]}}